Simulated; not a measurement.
{"material": "ZrNI on Bi₂Te₂Se", "family": "stacked monolayers of unlike semiconductors", "design": {"first": "Bi2Te2Se", "second": "ZrNI"}, "what": "The band offsets of one monolayer on another. The barrier for an electron is the second sheet's conduction edge less the first's, and for a hole the first's valence edge less the second's. Where a sheet's two faces are of different elements, the one named last faces the other sheet. A polar sheet's free structure may be given either way up. No sheet's stability was tested. Structures are Cartesian, in Å.", "method": "The programs are VASP 6.6.1 (our patched build r9) and our DFT code, both without spin polarisation. Each free sheet is relaxed in r²SCAN+rVV10 in VASP, within its structure type, after a rough relaxation in PBEsol. Its band edges against the vacuum are from HSE06 in VASP, plus a shift by spin–orbit coupling. Its r²SCAN edges, which are given for comparison, are also VASP's, without the coupling. For Bi₂Te₂Se, the spin–orbit shift is the difference between HSE06's bands with and without the coupling, in our DFT code. That sheet's bands are then interpolated onto a finer k-mesh, with the help of r²SCAN's bands with the coupling, also from our DFT code. For ZrNI, the spin–orbit shift is from r²SCAN in VASP. A slightly strained common cell gives the spacing, the binding and the dipole that joining makes, which is added to the offsets. The stack is relaxed in r²SCAN+rVV10 in VASP, with no dipole correction. Its binding and dipole are from single points in r²SCAN+rVV10 in our DFT code, with a dipole correction and without spin–orbit coupling. The common cell stands for a twisted or incommensurate stack, on which the spacing and binding depend. The sheets' mixing of states and screening of each other are left out, as are excitons, and an alloy is one ordered cell. The check against measurements used only VASP, with spin–orbit shifts from r²SCAN, so the steps in our DFT code are untested against measurement.", "check_against_measurements": {"summary": "No barrier for electrons was scored against a measurement in this family. Five between dichalcogenides of Mo, W or Pt were missed by 0.07 eV on average (Baranowski 2017, Li 2021, Catanzaro 2023, Zhao 2024, Zhang 2025). The one that was found for another sheet, from MoS₂ into BN, is converted from two measurements for holes that disagree (Xing 2020, Huberich 2026), and the calculation is 1.3 eV under their mean. The barrier for holes failed its check, mostly through doubtful measurements that it missed by up to 2.8 eV, as from WSe₂ into SnS₂ (Zribi 2019). It was 0.4 to 0.5 eV too small into BN from three dichalcogenides (Ulstrup 2019, Sushko 2020, Magorrian 2022), and 0.4 too large from MoSe₂ into PbI₂ (Xiao 2020). From WS₂ into GaS it is 0.97 eV, against 0.58 for stoichiometric GaS and 0.92 for a sulphur-poor film (Lu 2021). The least change below is a guess from those misses. No binding energy was checked.", "properties": {"barrier for electrons": {"bar": "unchecked", "least_change_taken_as_resolved": "0.6 eV"}}, "failed": {"barrier for holes": "an error in a change of 1.12 eV, against a bar of 0.35 and 1.07 for predicting no change, mostly through three doubtful measurements among nine"}}, "caution": "Some of these results are doubtful; see the notes after them.", "first": {"name": "Bi2Te2Se", "formula": "Bi2Te2Se", "structure_type": "five planes, like Bi₂Te₃", "edges_against_the_facing_vacuum_eV": {"r2SCAN": {"valence": -5.644, "conduction": -4.463}, "HSE06": {"valence": -5.813, "conduction": -4.451}, "HSE06_with_spin_orbit_shift": {"valence": -5.609, "conduction": -5.103}}, "edges_in_this_cell's_zone": ["0.14 Å⁻¹ from Γ", "Γ"], "gap_eV": 0.506, "least_direct_gap_eV": 0.747, "vacuum_rise_from_far_to_facing_side_eV": 0.0, "before_relaxing": {"symbols": ["Te", "Bi", "Se", "Bi", "Te"], "cell": [[4.5, 0.0, 0.0], [-2.25, 3.897114, 0.0], [0.0, 0.0, 19.19308]], "positions": [[0.0, 0.0, 7.0], [0.0, 2.598076, 8.5], [2.25, 1.299038, 9.59654], [0.0, 0.0, 10.69308], [0.0, 2.598076, 12.19308]]}, "relaxed": {"symbols": ["Te", "Bi", "Se", "Bi", "Te"], "cell": [[4.287766, 0.0, 0.0], [-2.143883, 3.713314, 0.0], [0.0, 0.0, 21.246226]], "positions": [[0.0, 0.0, 7.0], [0.0, 2.475543, 8.760946], [2.143883, 1.237771, 10.623113], [-0.0, 0.0, 12.48528], [0.0, 2.475543, 14.246226]]}}, "second": {"name": "ZrNI", "formula": "ZrNI", "structure_type": "like β-ZrNCl", "edges_against_the_facing_vacuum_eV": {"r2SCAN": {"valence": -5.432, "conduction": -4.397}, "HSE06": {"valence": -5.728, "conduction": -4.191}, "HSE06_with_spin_orbit_shift": {"valence": -5.343, "conduction": -4.175}}, "edges_in_this_cell's_zone": ["Γ", "K"], "gap_eV": 1.168, "least_direct_gap_eV": 2.398, "vacuum_rise_from_far_to_facing_side_eV": -0.0, "before_relaxing": {"symbols": ["I", "Zr", "N", "N", "Zr", "I"], "cell": [[3.62, 0.0, 0.0], [-1.81, 3.135012, 0.0], [0.0, 0.0, 21.206068]], "positions": [[1.81, 1.045004, 7.0], [0.0, 0.0, 9.303034], [-0.0, 2.090008, 9.753034], [0.0, 0.0, 11.453034], [-0.0, 2.090008, 11.903034], [1.81, 1.045004, 14.206068]]}, "relaxed": {"symbols": ["I", "Zr", "N", "N", "Zr", "I"], "cell": [[3.727446, 0.0, 0.0], [-1.863723, 3.228063, 0.0], [0.0, 0.0, 20.955264]], "positions": [[1.863723, 1.076021, 7.0], [0.0, -0.0, 9.203664], [0.0, 2.152042, 9.609057], [0.0, -0.0, 11.346207], [0.0, 2.152042, 11.7516], [1.863723, 1.076021, 13.955264]]}}, "alignment": "type II, with electrons in Bi₂Te₂Se and holes in ZrNI, 0.32 eV apart", "barriers_from_first_into_second_eV": {"electron": 0.849, "hole": -0.188}, "stack": {"principal_strains": [[0.0019, 0.0019], [-0.0019, -0.0019]], "spacing_A": 3.76, "rigid_binding_meV_per_A2": 13.98, "rise_of_second_sheet_by_the_dipole_eV": -0.078, "before_relaxing": {"symbols": ["Te", "Bi", "Se", "Bi", "Te", "Te", "Bi", "Se", "Bi", "Te", "Te", "Bi", "Se", "Bi", "Te", "I", "Zr", "N", "N", "Zr", "I", "I", "Zr", "N", "N", "Zr", "I", "I", "Zr", "N", "N", "Zr", "I", "I", "Zr", "N", "N", "Zr", "I"], "cell": [[7.440773, 0.0, 0.0], [-3.720387, 6.443899, 0.0], [0.0, 0.0, 31.82849]], "positions": [[-0.0, 4.295933, 7.0], [2.480258, 4.295933, 8.760946], [1.240129, 2.147966, 10.623113], [-0.0, 4.295933, 12.48528], [2.480258, 4.295933, 14.246226], [0.0, 0.0, 7.0], [2.480258, 0.0, 8.760946], [-2.480258, 4.295933, 10.623113], [0.0, 0.0, 12.48528], [2.480258, 0.0, 14.246226], [3.720387, 2.147966, 7.0], [-1.240129, 2.147966, 8.760946], [4.960515, -0.0, 10.623113], [3.720387, 2.147966, 12.48528], [-1.240129, 2.147966, 14.246226], [5.89058, 1.243983, 24.82849], [-1.550193, 3.39195, 22.624826], [0.31, 2.317966, 22.219433], [-1.550193, 3.39195, 20.482283], [0.31, 2.317966, 20.07689], [5.89058, 1.243983, 17.873226], [2.170193, 1.243983, 24.82849], [2.170193, 3.39195, 22.624826], [4.030387, 2.317966, 22.219433], [2.170193, 3.39195, 20.482283], [4.030387, 2.317966, 20.07689], [2.170193, 1.243983, 17.873226], [4.030387, 4.465933, 24.82849], [0.31, 0.17, 22.624826], [-1.550193, 5.539916, 22.219433], [0.31, 0.17, 20.482283], [-1.550193, 5.539916, 20.07689], [4.030387, 4.465933, 17.873226], [0.31, 4.465933, 24.82849], [4.030387, 0.17, 22.624826], [2.170193, 5.539916, 22.219433], [4.030387, 0.17, 20.482283], [2.170193, 5.539916, 20.07689], [0.31, 4.465933, 17.873226]]}, "relaxed": {"symbols": ["Te", "Bi", "Se", "Bi", "Te", "Te", "Bi", "Se", "Bi", "Te", "Te", "Bi", "Se", "Bi", "Te", "I", "Zr", "N", "N", "Zr", "I", "I", "Zr", "N", "N", "Zr", "I", "I", "Zr", "N", "N", "Zr", "I", "I", "Zr", "N", "N", "Zr", "I"], "cell": [[7.440773, 0.0, 0.0], [-3.720387, 6.443899, 0.0], [0.0, 0.0, 31.966156]], "positions": [[-0.00014, 4.296013, 7.0], [2.480357, 4.296329, 8.756637], [1.241218, 2.146745, 10.620307], [-0.00048, 4.2961, 12.481559], [2.475203, 4.295685, 14.245167], [-0.000213, 0.000166, 7.000674], [2.479811, 0.000577, 8.756696], [-2.482241, 4.295765, 10.620818], [0.000358, -0.000684, 12.480122], [2.481836, -0.007263, 14.241983], [3.720239, 2.147969, 7.000474], [6.200468, 2.147294, 8.756799], [4.960939, 0.001816, 10.620126], [3.719966, 2.14881, 12.479905], [6.203837, 2.155924, 14.236548], [5.890397, 1.244206, 24.966156], [-1.549959, 3.392044, 22.761357], [0.31052, 2.317674, 22.354952], [-1.549497, 3.392275, 20.614119], [0.310491, 2.317284, 20.208355], [5.887844, 1.236146, 18.011403], [2.17005, 1.244122, 24.966133], [2.170175, 3.392081, 22.761249], [4.030651, 2.317708, 22.354904], [2.170293, 3.393445, 20.614063], [4.030889, 2.317527, 20.209019], [2.16789, 1.250835, 18.003956], [4.030144, 4.466082, 24.966105], [0.31021, 0.16973, 22.761602], [-1.550032, 5.539521, 22.355029], [0.310886, 0.169832, 20.614645], [-1.549893, 5.539609, 20.207513], [4.036247, 4.466687, 17.998218], [0.309816, 4.46609, 24.966102], [4.030308, 0.169406, 22.761296], [2.170467, 5.540269, 22.355036], [4.029601, 0.169221, 20.614193], [2.170896, 5.539866, 20.207942], [0.307797, 4.465581, 17.990806]]}}, "notes_on_the_results": {"warnings": ["One barrier is too near zero for this method to settle the type of alignment."]}, "run_times": ["HSE06 bands of a free sheet in our DFT code, on 12×12 k-points (5 atoms): 20 s on 16 vCPUs (Intel Xeon).", "HSE06 bands of a free sheet with spin–orbit coupling in our DFT code, on 12×12 k-points (5 atoms): 940 s on 16 vCPUs (Intel Xeon).", "r²SCAN bands of a free sheet with spin–orbit coupling in our DFT code, on 24×24 k-points (5 atoms): 44 s on 16 vCPUs (AMD EPYC).", "single point in r²SCAN+rVV10, in our DFT code, 3 runs (15 to 39 atoms): 20 to 32 s each on 8 vCPUs (AMD EPYC, Intel Xeon)."]}